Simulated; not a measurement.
{"formula": "Ba2Pd2Bi3", "space_group": "Cmcm", "property": "electric field gradients and quadrupole couplings", "method": {"name": "r²SCAN+rVV10", "program": "our DFT code", "known_error": "In our tests on 74 crystals, 83 quadrupole couplings of various elements lay typically 10% from the measured ones, and within 25% four times in five, though small ones can be far off."}, "notes": ["The gradients are for atoms at rest. Vzz is the tensor's principal value of largest size. A coupling is the size of eQVzz/h, for the isotope's tabulated quadrupole moment Q (Stone, IAEA, INDC(NDS)-0833, 2021, and for Bi arXiv:2503.19488). A site's number counts its element's sites in the structure's order. The gradients are calculated with harder PAW data than usual, which can change the gradients at elements other than Bi by about a tenth.", "Spin–orbit coupling is left out, which can move the gradients at and beside Bi. In our tests it moved some heavy elements' by next to nothing, and Bi's in Bi₂Se₃ by over half.", "The gradient at Pd is what is left of large parts that cancel. In our repeats of gradients over 0.3 × 10²¹ V/m² that passed our other checks, our DFT code's and VASP's sizes differed by over a quarter at 3 of 36 sites of Pd and 12 of 55 of Pt."], "caution": "Some of these results are doubtful; see the notes after them.", "structure": {"cell": {"a": 5.114, "b": 21.404, "c": 7.532}, "sites": [["Ba", "4c", 0, 0.0404, 0.25], ["Ba", "4c", 0, 0.8364, 0.25], ["Pd", "8f", 0, 0.2944, 0.5544], ["Bi", "4c", 0, 0.2168, 0.25], ["Bi", "8f", 0, 0.4241, 0.0444]], "relaxed_in": "r²SCAN+rVV10", "starting_structure": "a calculated one from the Alexandria database"}, "values": {"sites": {"Ba1": {"Vzz_1e21_V_per_m2": 5.13, "asymmetry": 0.15, "isotope": "137Ba", "quadrupole_coupling_size_MHz": 29.3, "highest_NQR_line_MHz": 14.7}, "Ba2": {"Vzz_1e21_V_per_m2": -3.41, "asymmetry": 0.74, "isotope": "137Ba", "quadrupole_coupling_size_MHz": 19.4, "highest_NQR_line_MHz": 10.6}, "Pd": {"Vzz_1e21_V_per_m2": 2.84, "asymmetry": 0.12, "isotope": "105Pd", "quadrupole_coupling_size_MHz": 45.3, "highest_NQR_line_MHz": 13.6}, "Bi1": {"Vzz_1e21_V_per_m2": -21.4, "asymmetry": 0.33, "Vzz_axis": "along b", "isotope": "209Bi", "quadrupole_coupling_size_MHz": 218, "highest_NQR_line_MHz": 36.0}, "Bi2": {"Vzz_1e21_V_per_m2": -92.5, "asymmetry": 0.2, "Vzz_axis": "along a", "isotope": "209Bi", "quadrupole_coupling_size_MHz": 944, "highest_NQR_line_MHz": 157}}}, "ground_state": {"method": "r²SCAN+rVV10", "program": "our DFT code", "energy_above_hull_meV_per_atom": 98, "magnetic_order": "none"}, "notes_on_the_results": {"notes": ["By Löwdin's projections, Bi1's p orbital along the axis of Vzz holds 1.19 electrons, and the two across it 1.11 each on average; Bi2's p orbital along the axis of Vzz holds 1.38 electrons, and the two across it 1.01 each on average. These counts move charge from anions to cations, so they compare only between sites with like neighbours, and to about 0.03 electron. In our tests such counts followed large changes of a gradient, but not always those of about 10%.", "At Ba1, Ba2 and Pd, a coarser mesh of k-points may change the gradient by up to a quarter, or by 0.04 × 10²¹ V/m² where it is small."]}, "run_times": {"this_property": ["Our DFT code, r²SCAN+rVV10 single point with electric field gradients, 2 runs (14 atoms, 800 eV cutoff): 91 s (240 k-points) and 1.9 min (450 k-points) on 16 vCPUs (Intel Xeon).", "Our DFT code, r²SCAN+rVV10 single point (14 atoms, 240 k-points): 25 s on 16 vCPUs (Intel Xeon).", "Together these used 62 vCPU-minutes."]}}